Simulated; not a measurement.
{"formula": "Ti3Co2Pd", "space_group": "P4/mmm", "property": "altermagnetism and spin splitting", "method": {"name": "r²SCAN", "program": "dft", "known_error": "Its classing of a given order agreed with a second analysis for all 137 antiferromagnets in our tests, so it is as sure as the calculated order and structure."}, "notes": ["The remaining notes are on the crystal's structure and ground state.", "r²SCAN puts the magnetic metals Cr, Fe and Co too low in energy beside many of their compounds, so one that has been made can seem unstable, most of all where that element is among its competing phases.", "r²SCAN can give a metal moments that are too large, or that the real one lacks, and can choose the wrong order."], "values": {"is_altermagnet": false, "largest_spin_moment_within_a_sphere_μB": 1.39}, "structure": {"cell": {"a": 2.953, "c": 9.68}, "sites": [["Ti", "1a", 0, 0, 0], ["Ti", "2g", 0, 0, 0.3128], ["Co", "2h", 0.5, 0.5, 0.1539], ["Pd", "1d", 0.5, 0.5, 0.5]], "relaxed_in": "r²SCAN", "starting_structure": "a calculated one from the Alexandria database"}, "ground_state": {"method": "r²SCAN", "program": "dft", "energy_above_hull_meV_per_atom": 32, "magnetic_order": "antiferromagnetic"}, "notes_on_the_results": {"notes": ["In the calculated order, spins are parallel out to 6.61 Å, and opposed in all of the Co–Co pairs at 6.70 Å and in none at 7.25 Å. The real crystal's pattern can be another.", "It isn't an altermagnet, since a translation takes one spin's atoms to the other's, which makes the two spins' bands the same at every k-point. None of the orders that were searched is one."]}}